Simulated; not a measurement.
{"formula": "Sr2Sc4As3O2", "space_group": "I4/mmm", "property": "optical response and colour of a metal", "method": {"name": "r²SCAN", "program": "dft", "known_error": "In our tests on 21 metals, its reflectance near 633 nm missed the measured one by 4 percentage points in the median, but by 19 to 28 in copper, TiN and AuAl₂, and in an earlier test by 38 in VN."}, "notes": ["The spectrum is that of independent particles, without local fields or spin–orbit coupling. The free electrons' damping isn't calculated, but taken as 0.1 eV. The transitions between bands are smeared by 0.1 eV, and their lifetimes, which would smooth peaks and dips, are left out.", "A reflectance is a flat surface's at normal incidence, and the colour is that of its mirror reflection in daylight. They and ε are means over polarisations. The film is free-standing and has that mean ε, and the sunlight is AM1.5G. The sphere is far smaller than the wavelength, and a value for a range is a mean over photon energy. The dip is the lowest clear local minimum from 390 to 750 nm, and its place is only rough.", "The lowest plasmon is taken as the first energy at which ε₁ rises through zero with an ε₂ under 2, or under 5 if that zero is sharp. The strongest peak of energy loss can lie far higher. Over 8 eV ε₁ often grazes zero, so the plasmon can be many eV wide, and another zero could have counted. Its energy hasn't been tested against measurement."], "structure": {"cell": {"a": 4.308, "c": 23.632}, "sites": [["Sr", "4e", 0, 0, 0.3059], ["Sc", "8g", 0, 0.5, 0.0754], ["As", "2a", 0, 0, 0], ["As", "4e", 0, 0, 0.1617], ["O", "4e", 0, 0, 0.416]], "relaxed_in": "r²SCAN", "starting_structure": "a calculated one from the Alexandria database"}, "values": {"unscreened_plasma_energy_of_free_electrons_eV": 2.51, "least_unscreened_plasma_energy_over_polarisations_eV": 0.87, "polarisation_of_plasmon_and_onset": "across c", "lowest_plasmon_eV": 15.04, "interband_onset_eV": null, "reflectance_percent": {"450 nm": 25, "550 nm": 21, "633 nm": 15, "650 nm": 15}, "permittivity_at_633_nm": {"ε1": 3.1, "ε2": 2.7}, "dip_in_reflectance": {"wavelength_nm": 640, "reflectance_percent": 15}, "interband_ε2": {"0.5 eV": 15, "0.75 eV": 17, "1 eV": 7.5, "1.25 eV": 10, "1.5 eV": 9.6, "2 eV": 2.5, "3 eV": 4.7, "5 eV": 7.3}, "colour_CIELAB": {"L*": 52, "a*": -4, "b*": -9, "C*": 9}, "sunlight_absorbed_by_an_opaque_piece_percent": 67, "daylight_through_a_10_nm_film_percent": 69, "width_of_hyperbolic_range_eV": 0.0, "absorption_of_a_small_sphere_in_water_um2_per_um3": {"400 to 700 nm": 9.2, "700 to 1350 nm": 13}, "mean_interband_ε2_from_800_to_2500_nm": 12}, "ground_state": {"method": "r²SCAN", "program": "dft", "energy_above_hull_meV_per_atom": 27, "magnetic_order": "none"}, "notes_on_the_results": {"notes": ["The free electrons' plasma energy is 2.51 eV (3.0 across c and 0.9 along c). The plasmon is given for light polarised across c, where the crystal conducts best. That polarisation's ε₁ first rises through zero at 1.08 eV, but with an ε₂ of 5.8 that is too damped to count as a plasmon. The lowest zero that is sharp, or has little loss, is the plasmon at 15.04 eV.", "Up to 8 eV, the mean ε₂ of the transitions between bands has local peaks of 17 at 0.6 eV and 12 at 3.6 eV. For light polarised across c, the ε₂ of the transitions between bands is already over 1 at 0.3 eV, the lowest energy that is looked at, so no onset is given. A clear window, in which it stays under 1 just above the plasmon, is looked for only where the plasmon lies under 5 eV.", "At 633 nm, depending on the polarisation, it reflects 12% across c and 20% along c, a contrast of 7 points by the unrounded values.", "Between 0.5 and 5 eV, a small sphere of it in water absorbs with its most prominent peak at 1.72 eV, where its cross-section for each volume is 22 μm² per μm³ and ε is −0.01 + 4.9i for the polarisation that absorbs most. By 5 eV that cross-section has risen further, to 47. The sphere's plasmon needs ε₁ near −3.5 and a small ε₂.", "From 0.3 eV, the lowest energy that is looked at, to 1.08 eV, ε₁ is negative for one polarisation and positive for another, and that is the widest of several such stretches. But to count as hyperbolic it has to be larger in size than ε₂ in both, and no such range is 0.05 eV wide. Within that stretch it comes nearest at 0.30 eV, where ε is −69 + 37i across c and 25 + 27i along c."]}, "run_times": {"this_property": ["r²SCAN single point with independent-particle optics (11 atoms, 288 k-points, 158 bands, k·p interpolation between the k-points): 98 s on 4 vCPUs (AMD EPYC)."]}}